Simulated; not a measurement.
{"material": "amorphous SiO₂/largely crystalline HfO₂ with an oxide layer of 75% Be and 25% Ge", "family": "dipole layers between amorphous silica and largely crystalline hafnia", "design": {"dopant": "Be", "codopant": "Ge", "share": 25}, "added_cations_1e14_per_cm2": {"Be": 5.44, "Ge": 1.81}, "method": "Learned potentials made this structure. NEP89 quenched the two films, and PET-MAD relaxed them, and then, with every mass set to 25 u, melted the middle of the stack at 5000 K, held it at 3200 K for 4.5 ps, cooled it to 1400 K in 9 ps and then to 100 K, and relaxed it. r²SCAN at 500 eV (PAW, Γ point, dipole correction) then relaxed it for up to 12 steps, towards 0.12 eV/Å. Atoms tagged 0 stayed where the potentials put them, and those tagged 2 moved as one body. The undoped stacks' and crystalline oxides' values were calculated beforehand in the DFT code, with the same PAW files. A threshold shift is the vacuum step of a blank, which is the same stack with a layer of HfO₂, less this stack's.", "check_against_measurements": "This method missed its check: for six elements, differences between mean shifts were 0.32 V off, where 0.25 was allowed and predicting no change gives 0.44. That supports a large change's direction, and not its size. The other quantities are unchecked. No measured shift was compared for Be. No measured shift was compared for Ge.", "limits": "There is no silicon channel, gate metal or fixed charge, and the layer was put at the interface by hand. The potentials have no explicit long-range electrostatics. PET-MAD's energies favour large dipoles more than r²SCAN's do, so it probably exaggerates differences between layers. The slab's free faces can set its gap. The melt's height is fixed by an assumed volume for each oxide, which the added thickness mostly repeats.", "note": "This is one small glass. Its step scatters from glass to glass by 0.6 to 1.2 V, depending on the layer, so only the mean of many is a prediction. A state's shares are as the DFT code divides it among the atoms, and another division would give other shares.", "zero_of_the_shifts": "The blank only adds HfO₂ to HfO₂, which should shift nothing, yet its vacuum step lies 0.26 ± 0.05 V from that of the stack with no layer, for an unknown cause. So the zero of these shifts is unsure by about that much, and those from the blank were mostly more negative than the measured ones.", "threshold_shift_of_all_cells_V": {"mean": 0.095, "standard_error": 0.079, "cells": 124, "mean_from_the_stack_with_no_layer": 0.355}, "r2SCAN": {"vacuum_step_hafnia_less_silica_eV": -2.921, "slab_gap_eV": 3.055, "highest_filled_state_shares": {"O": 0.95, "Si": 0.03, "Hf": 0.0, "Be": 0.02, "Ge": 0.0}, "lowest_empty_state_shares": {"O": 0.39, "Si": 0.0, "Hf": 0.6, "Be": 0.0, "Ge": 0.0}, "threshold_shift_V": 1.025, "largest_force_left_eV_per_angstrom": 0.089, "dopants": {"Be": {"effective_coordination_number": 3.41, "oxygen_bond_angstrom": 1.59, "share_of_its_oxygens_on_Si": 0.6, "share_of_its_oxygens_on_Hf": 0.47}, "Ge": {"effective_coordination_number": 4.34, "oxygen_bond_angstrom": 1.788, "share_of_its_oxygens_on_Si": 0.33, "share_of_its_oxygens_on_Hf": 0.67}}, "Si_O_Si_bridges": 41, "oxygens_on_one_Si": 14, "O_O_bonds": 0}, "structure_from_the_learned_potentials": {"cell_angstrom": [10.5, 10.5, 28.0], "elements": "O O O O Si Si O Si Si Si Si O O Si O O O O Si O O O Si O O O Si Si O Si Si Si Si O O O O Si O O O Si O Si O O O O Si O O O O O O Si Si O Si O O O O O Si O O O O Si O O Hf O O O O O O O O O O O O O O Hf O Hf O Hf O O Hf O O O O O Hf Hf O Hf O O O O O Hf O Hf Hf Hf O Hf O Hf O Hf O O O O O O Hf Hf Hf O Hf O O O Hf Hf Hf O O O O Hf Hf O O O Be O Ge Be Be O Ge O O O Be O Be O Be O", "tags": "111001101011111101001001001001000101011101111011100000110100111010100101112111121122211222112212121121212222222112221212121211122212112121121112111111111111111111", "positions_angstrom": [[1.773, 3.327, 10.731], [10.146, 7.323, 12.569], [0.798, 5.15, 13.521], [1.158, 9.436, 7.358], [10.282, 9.322, 8.164], [6.303, 8.211, 13.818], [0.851, 9.824, 12.199], [3.871, 9.848, 6.672], [9.624, 4.886, 13.883], [7.702, 5.45, 6.624], [3.754, 0.275, 9.54], [4.315, 7.057, 11.033], [1.261, 5.898, 11.012], [9.062, 7.545, 13.751], [3.558, 9.317, 12.606], [8.742, 4.934, 12.503], [6.388, 6.367, 6.424], [0.043, 1.358, 10.763], [8.786, 3.986, 9.017], [4.925, 8.612, 6.502], [10.262, 4.49, 9.383], [4.45, 1.598, 8.994], [5.206, 7.167, 7.185], [8.846, 10.196, 11.868], [5.641, 7.363, 8.75], [8.546, 9.056, 5.584], [4.051, 7.337, 15.471], [4.771, 2.083, 7.48], [7.656, 3.997, 5.889], [1.25, 4.646, 9.978], [1.164, 9.407, 5.746], [3.706, 4.853, 8.08], [9.131, 0.048, 5.987], [4.784, 4.973, 9.302], [3.899, 6.18, 7.145], [7.993, 3.596, 10.357], [9.299, 10.493, 7.617], [7.448, 4.455, 11.616], [6.085, 9.226, 12.615], [5.027, 7.105, 14.039], [9.624, 7.906, 7.704], [10.298, 10.27, 11.098], [2.275, 7.393, 12.933], [8.938, 0.006, 13.463], [4.831, 10.148, 10.565], [0.422, 7.996, 5.338], [2.458, 0.758, 10.329], [6.564, 5.711, 11.033], [5.347, 6.325, 10.051], [3.931, 3.467, 7.249], [6.352, 2.299, 7.348], [4.395, 0.877, 6.437], [0.125, 0.099, 5.281], [2.744, 9.601, 5.487], [7.9, 7.593, 17.137], [1.561, 1.796, 11.227], [9.46, 7.758, 6.068], [9.118, 9.08, 14.297], [7.792, 2.586, 6.695], [8.871, 6.288, 5.848], [6.575, 3.44, 12.555], [10.153, 0.954, 13.955], [7.527, 7.315, 13.314], [8.246, 1.367, 5.705], [4.865, 10.174, 12.171], [8.867, 2.793, 7.906], [1.832, 1.662, 12.799], [2.251, 5.004, 8.779], [7.91, 5.144, 8.229], [1.029, 6.482, 12.479], [3.472, 9.816, 8.26], [10.363, 9.368, 9.756], [2.383, 4.375, 15.14], [2.782, 7.648, 17.297], [1.339, 9.382, 22.716], [1.278, 2.584, 15.434], [0.235, 2.598, 18.448], [5.633, 4.035, 17.008], [6.472, 8.982, 15.212], [6.582, 5.884, 22.719], [3.178, 9.381, 19.119], [9.506, 3.482, 14.569], [1.654, 7.631, 20.9], [9.397, 9.387, 22.667], [9.393, 5.891, 22.674], [5.141, 7.098, 16.655], [0.609, 0.271, 17.449], [5.434, 0.634, 22.288], [4.184, 4.141, 20.707], [8.026, 5.887, 21.197], [5.682, 9.147, 18.488], [4.364, 7.584, 18.619], [4.184, 0.634, 20.702], [6.91, 4.136, 20.904], [7.051, 9.544, 16.995], [6.908, 0.635, 20.903], [2.896, 5.809, 18.941], [4.14, 5.894, 22.665], [8.202, 5.871, 19.042], [1.031, 5.085, 16.641], [5.438, 4.135, 22.291], [4.43, 0.489, 18.584], [6.908, 7.636, 20.906], [6.844, 5.779, 17.108], [1.657, 0.634, 20.9], [9.436, 0.635, 20.713], [9.396, 2.385, 22.668], [6.583, 9.386, 22.719], [1.654, 4.138, 20.894], [2.772, 9.383, 21.183], [4.141, 9.386, 22.656], [9.542, 0.806, 18.573], [1.867, 9.416, 16.518], [0.191, 0.633, 22.294], [9.435, 4.138, 20.714], [5.434, 7.635, 22.292], [5.034, 1.138, 12.855], [0.192, 4.134, 22.295], [5.508, 5.829, 18.758], [0.189, 7.632, 22.298], [5.791, 0.642, 17.043], [1.338, 5.88, 22.718], [0.422, 7.945, 17.365], [1.339, 2.387, 22.711], [1.509, 9.822, 14.628], [3.001, 2.298, 19.056], [4.319, 4.042, 18.572], [2.774, 5.885, 21.186], [8.024, 9.386, 21.196], [4.141, 2.386, 22.656], [9.548, 4.232, 18.588], [6.582, 2.385, 22.715], [8.573, 9.454, 18.942], [8.299, 0.734, 16.996], [8.026, 2.385, 21.194], [9.335, 7.557, 18.572], [2.773, 2.387, 21.181], [3.156, 3.636, 16.896], [8.256, 2.409, 19.032], [9.436, 7.632, 20.713], [9.333, 6.266, 14.749], [1.837, 2.083, 17.311], [6.889, 2.359, 17.279], [4.183, 7.634, 20.704], [5.53, 2.356, 18.824], [6.272, 2.567, 15.19], [10.47, 2.315, 14.595], [0.197, 5.944, 18.889], [6.4, 1.995, 13.544], [3.465, 7.819, 11.993], [2.593, 8.968, 13.824], [3.531, 8.822, 15.212], [1.52, 6.37, 17.72], [4.341, 4.344, 14.43], [6.511, 5.3, 15.129], [8.204, 4.152, 17.122], [5.342, 5.536, 14.182], [2.893, 6.269, 15.273], [1.096, 0.342, 13.382], [7.599, 0.788, 13.86], [5.592, 3.955, 15.387], [3.098, 0.51, 17.016]]}, "structure_after_r2SCAN": {"cell_angstrom": [10.5, 10.5, 28.0], "elements": "O O O O Si Si O Si Si Si Si O O Si O O O O Si O O O Si O O O Si Si O Si Si Si Si O O O O Si O O O Si O Si O O O O Si O O O O O O Si Si O Si O O O O O Si O O O O Si O O Hf O O O O O O O O O O O O O O Hf O Hf O Hf O O Hf O O O O O Hf Hf O Hf O O O O O Hf O Hf Hf Hf O Hf O Hf O Hf O O O O O O Hf Hf Hf O Hf O O O Hf Hf Hf O O O O Hf Hf O O O Be O Ge Be Be O Ge O O O Be O Be O Be O", "tags": "111001101011111101001001001001000101011101111011100000110100111010100101112111121122211222112212121121212222222112221212121211122212112121121112111111111111111111", "positions_angstrom": [[1.766, 3.322, 10.755], [10.04, 7.267, 12.513], [0.679, 5.07, 13.441], [1.158, 9.436, 7.358], [10.282, 9.322, 8.164], [6.164, 8.06, 13.736], [0.807, 9.803, 12.188], [3.871, 9.848, 6.672], [9.516, 4.82, 13.833], [7.702, 5.45, 6.624], [3.743, 0.278, 9.53], [4.247, 7.022, 11.01], [1.225, 5.89, 10.978], [8.936, 7.46, 13.68], [3.463, 9.251, 12.577], [8.651, 4.888, 12.457], [6.388, 6.367, 6.424], [0.028, 1.336, 10.751], [8.786, 3.986, 9.017], [4.925, 8.612, 6.502], [10.26, 4.46, 9.395], [4.45, 1.598, 8.994], [5.206, 7.167, 7.185], [8.794, 10.128, 11.786], [5.641, 7.363, 8.75], [8.546, 9.056, 5.584], [3.901, 7.138, 15.325], [4.771, 2.083, 7.48], [7.656, 3.997, 5.889], [1.251, 4.623, 9.965], [1.164, 9.407, 5.746], [3.706, 4.853, 8.08], [9.131, 0.048, 5.987], [4.782, 4.96, 9.293], [3.899, 6.18, 7.145], [7.951, 3.565, 10.326], [9.299, 10.493, 7.617], [7.367, 4.411, 11.567], [5.984, 9.119, 12.568], [4.902, 6.931, 13.932], [9.624, 7.906, 7.704], [10.27, 10.246, 11.073], [2.159, 7.35, 12.908], [8.804, -0.085, 13.381], [4.798, 10.077, 10.524], [0.422, 7.996, 5.338], [2.475, 0.763, 10.371], [6.507, 5.688, 11.022], [5.312, 6.325, 10.034], [3.931, 3.467, 7.249], [6.352, 2.299, 7.348], [4.395, 0.877, 6.437], [0.125, 0.099, 5.281], [2.744, 9.601, 5.487], [7.635, 7.359, 17.062], [1.537, 1.786, 11.236], [9.46, 7.758, 6.068], [8.953, 8.994, 14.224], [7.792, 2.586, 6.695], [8.871, 6.288, 5.848], [6.479, 3.396, 12.509], [10.005, 0.862, 13.897], [7.408, 7.184, 13.255], [8.246, 1.367, 5.705], [4.774, 10.084, 12.123], [8.867, 2.793, 7.906], [1.73, 1.665, 12.828], [2.251, 5.004, 8.779], [7.91, 5.144, 8.229], [0.924, 6.431, 12.441], [3.472, 9.816, 8.26], [10.392, 9.343, 9.75], [2.23, 4.151, 14.995], [2.507, 7.389, 17.192], [1.021, 9.128, 22.62], [1.067, 2.409, 15.356], [-0.078, 2.373, 18.308], [5.36, 3.824, 16.927], [6.289, 8.808, 15.144], [6.264, 5.629, 22.622], [2.842, 9.146, 19.007], [9.356, 3.418, 14.511], [1.336, 7.377, 20.803], [9.079, 9.132, 22.57], [9.075, 5.636, 22.577], [4.925, 6.932, 16.579], [0.359, 0.043, 17.381], [5.116, 0.38, 22.191], [3.866, 3.887, 20.61], [7.708, 5.633, 21.1], [5.369, 8.929, 18.436], [4.057, 7.352, 18.514], [3.866, 0.38, 20.604], [6.591, 3.882, 20.807], [6.784, 9.316, 16.956], [6.59, 0.381, 20.806], [2.574, 5.566, 18.864], [3.822, 5.64, 22.568], [7.894, 5.631, 18.958], [0.846, 4.904, 16.448], [5.12, 3.881, 22.194], [4.146, 0.26, 18.491], [6.59, 7.381, 20.809], [6.565, 5.559, 17.046], [1.339, 0.38, 20.802], [9.118, 0.381, 20.616], [9.078, 2.131, 22.571], [6.264, 9.131, 22.622], [1.336, 3.883, 20.797], [2.454, 9.129, 21.086], [3.823, 9.132, 22.559], [9.27, 0.568, 18.465], [1.648, 9.202, 16.462], [-0.127, 0.379, 22.197], [9.117, 3.883, 20.617], [5.115, 7.38, 22.195], [4.914, 1.065, 12.773], [-0.126, 3.88, 22.198], [5.187, 5.605, 18.681], [-0.129, 7.378, 22.201], [5.521, 0.408, 16.97], [1.02, 5.626, 22.621], [0.152, 7.737, 17.319], [1.02, 2.133, 22.614], [1.37, 9.741, 14.601], [2.686, 2.075, 18.973], [4.024, 3.815, 18.469], [2.456, 5.631, 21.089], [7.706, 9.131, 21.098], [3.823, 2.132, 22.558], [9.229, 3.974, 18.509], [6.264, 2.131, 22.618], [8.27, 9.214, 18.849], [8.03, 0.501, 16.911], [7.708, 2.131, 21.097], [9.052, 7.318, 18.475], [2.455, 2.132, 21.084], [2.911, 3.408, 16.801], [7.952, 2.152, 18.951], [9.118, 7.378, 20.616], [9.236, 6.202, 14.696], [1.566, 1.871, 17.208], [6.602, 2.127, 17.193], [3.865, 7.379, 20.606], [5.224, 2.13, 18.735], [6.095, 2.39, 15.119], [10.272, 2.224, 14.521], [-0.112, 5.668, 18.738], [6.279, 1.917, 13.446], [3.36, 7.764, 11.947], [2.441, 8.877, 13.761], [3.335, 8.614, 15.16], [1.237, 6.136, 17.601], [4.195, 4.116, 14.298], [6.316, 5.113, 15.068], [7.916, 3.909, 17.045], [5.189, 5.328, 14.059], [2.794, 6.024, 15.142], [0.992, 0.314, 13.382], [7.46, 0.697, 13.746], [5.395, 3.768, 15.309], [2.848, 0.311, 16.931]]}, "run_times": ["melt and quench of 2 cells with the learned potential PET-MAD, 64 runs (162 atoms): 2,275 to 5,627 s each on 4 vCPUs (AMD EPYC, Intel Xeon).", "r²SCAN relaxation, 128 runs (162 atoms): 109 to 960 s each on 16 vCPUs (AMD EPYC, Intel Xeon).", "HSE06 single point, 4 runs (162 atoms): 334 to 816 s each on 16 vCPUs (AMD EPYC, Intel Xeon)."]}